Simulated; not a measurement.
{"material": "amorphous SiO₂/largely crystalline HfO₂ with an oxide layer of 75% Ca and 25% P", "family": "dipole layers between amorphous silica and largely crystalline hafnia", "design": {"dopant": "P", "codopant": "Ca", "share": 75}, "added_cations_1e14_per_cm2": {"Ca": 5.44, "P": 1.81}, "method": "Learned potentials made this structure. NEP89 quenched the two films, and PET-MAD relaxed them, and then, with every mass set to 25 u, melted the middle of the stack at 5000 K, held it at 3200 K for 4.5 ps, cooled it to 1400 K in 9 ps and then to 100 K, and relaxed it. r²SCAN at 500 eV (PAW, Γ point, dipole correction) then relaxed it for up to 12 steps, towards 0.12 eV/Å. Atoms tagged 0 stayed where the potentials put them, and those tagged 2 moved as one body. The undoped stacks' and crystalline oxides' values were calculated beforehand in the DFT code, with the same PAW files. A threshold shift is the vacuum step of a blank, which is the same stack with a layer of HfO₂, less this stack's. In trials with P alone, no chain of bonds joined the silica to the hafnia in 3 of 16 cells. The shift of such a cell is that of two separate faces with the oxide between them, and not of a bonded gate stack.", "check_against_measurements": "This method missed its check: for six elements, differences between mean shifts were 0.32 V off, where 0.25 was allowed and predicting no change gives 0.44. That supports a large change's direction, and not its size. The other quantities are unchecked. No measured shift was compared for Ca. No measured shift was compared for P.", "limits": "There is no silicon channel, gate metal or fixed charge, and the layer was put at the interface by hand. The potentials have no explicit long-range electrostatics. PET-MAD's energies favour large dipoles more than r²SCAN's do, so it probably exaggerates differences between layers. The slab's free faces can set its gap. The melt's height is fixed by an assumed volume for each oxide, which the added thickness mostly repeats.", "note": "This is one small glass. Its step scatters from glass to glass by 0.6 to 1.2 V, depending on the layer, so only the mean of many is a prediction. A state's shares are as the DFT code divides it among the atoms, and another division would give other shares.", "zero_of_the_shifts": "The blank only adds HfO₂ to HfO₂, which should shift nothing, yet its vacuum step lies 0.26 ± 0.05 V from that of the stack with no layer, for an unknown cause. So the zero of these shifts is unsure by about that much, and those from the blank were mostly more negative than the measured ones.", "threshold_shift_of_all_cells_V": {"mean": -0.69, "standard_error": 0.088, "cells": 128, "mean_from_the_stack_with_no_layer": -0.425}, "r2SCAN": {"vacuum_step_hafnia_less_silica_eV": 0.745, "slab_gap_eV": 3.537, "highest_filled_state_shares": {"Si": 0.0, "O": 0.95, "Hf": 0.05, "Ca": 0.0, "P": 0.0}, "lowest_empty_state_shares": {"Si": 0.25, "O": 0.7, "Hf": 0.0, "Ca": 0.05, "P": 0.0}, "threshold_shift_V": -2.149, "largest_force_left_eV_per_angstrom": 0.1, "dopants": {"Ca": {"effective_coordination_number": 4.62, "oxygen_bond_angstrom": 2.328, "share_of_its_oxygens_on_Si": 0.25, "share_of_its_oxygens_on_Hf": 0.71}, "P": {"effective_coordination_number": 3.98, "oxygen_bond_angstrom": 1.543, "share_of_its_oxygens_on_Si": 0.0, "share_of_its_oxygens_on_Hf": 0.88}}, "Si_O_Si_bridges": 46, "oxygens_on_one_Si": 4, "O_O_bonds": 0}, "structure_from_the_learned_potentials": {"cell_angstrom": [10.5, 10.5, 29.0], "elements": "Si O Si O O Si Si O Si O O O O Si O Si O O O O Si O Si O O Si Si Si O O O O Si O O Si O O O Si O O O Si O Si O O O O O O O Si Si O O O O O O O Si Si Si O Si O O Si O O O Hf O O O Hf Hf O Hf O O O O O O O O O O Hf O O O Hf O O O Hf O O O O O Hf O O O Hf O Hf O Hf Hf O Hf O O O O O Hf Hf O Hf Hf O O O Hf O Hf Hf O O Hf O O O Hf O Hf Hf O O O Ca Ca O O Ca O P O P O Ca Ca O O Ca O", "tags": "0000110001101111111110100001111010101101010011010100110011100000000011001221112122121221222111111121221122212212212212111222111122122112212221111111111111111111111", "positions_angstrom": [[4.75, 7.036, 8.644], [2.42, 5.132, 5.898], [0.911, 1.338, 6.163], [9.968, 1.146, 5.394], [2.713, 3.958, 15.636], [7.291, 5.609, 9.298], [4.015, 5.354, 6.275], [6.361, 6.863, 8.854], [9.177, 10.267, 5.827], [10.176, 8.039, 9.802], [6.706, 3.007, 12.178], [8.077, 5.046, 7.996], [1.974, 4.169, 12.5], [4.253, 0.764, 11.09], [6.298, 4.64, 10.189], [9.579, 8.528, 11.239], [3.111, 4.43, 10.16], [8.159, 9.242, 10.743], [4.563, 0.908, 9.507], [2.058, 8.77, 9.564], [1.707, 4.687, 9.389], [4.184, 5.686, 7.884], [3.022, 8.318, 10.865], [8.884, 2.545, 8.108], [4.571, 6.675, 5.487], [6.017, 2.934, 6.25], [1.333, 4.062, 6.491], [6.679, 1.53, 12.782], [2.422, 7.494, 12.044], [4.6, 4.46, 12.27], [3.335, 9.946, 11.308], [9.097, 10.41, 7.467], [0.439, 3.71, 11.945], [2.568, 8.235, 5.506], [0.221, 1.604, 15.539], [8.727, 3.839, 7.135], [0.255, 2.181, 12.332], [7.106, 1.047, 9.692], [7.56, 3.459, 6.046], [8.701, 5.849, 11.912], [10.188, 4.301, 6.498], [6.636, 1.444, 14.334], [1.618, 2.688, 5.657], [0.97, 7.788, 8.859], [1.41, 6.234, 9.046], [8.189, 0.338, 10.644], [4.386, 8.223, 7.583], [9.753, 4.717, 12.42], [6.209, 0.022, 7.502], [9.646, 0.789, 9.922], [0.701, 8.116, 7.325], [10.209, 9.089, 5.306], [0.573, 3.957, 10.313], [3.292, 3.761, 11.612], [6.171, 10.5, 5.872], [0.667, 1.459, 7.762], [8.519, 5.901, 10.306], [3.332, 2.096, 11.483], [4.222, 7.506, 10.094], [5.818, 1.536, 5.411], [7.659, 10.104, 5.297], [1.819, 3.884, 8.013], [4.148, 8.184, 5.961], [5.887, 1.155, 8.612], [1.2, 8.951, 6.02], [4.926, 4.071, 5.858], [9.696, 1.158, 8.353], [5.078, 9.391, 5.371], [10.421, 9.641, 12.037], [6.182, 4.464, 11.814], [1.77, 10.483, 6.032], [5.759, 2.565, 7.821], [6.799, 4.731, 19.988], [4.35, 2.508, 23.279], [0.349, 9.512, 21.691], [5.831, 4.314, 15.566], [1.245, 0.771, 19.92], [3.308, 7.921, 17.968], [7.016, 7.758, 22.176], [7.164, 1.796, 17.128], [4.352, 6.007, 23.278], [3.206, 0.759, 23.701], [4.48, 1.486, 16.554], [5.648, 7.756, 23.649], [8.371, 10.32, 15.672], [0.352, 6.01, 21.691], [5.6, 9.511, 21.692], [7.932, 6.622, 17.628], [0.397, 4.258, 23.646], [8.126, 2.508, 21.887], [8.128, 6.008, 21.886], [6.159, 0.447, 16.042], [1.709, 9.237, 17.915], [1.775, 7.813, 20.079], [1.259, 2.673, 17.842], [5.955, 9.337, 19.471], [5.512, 0.676, 12.046], [4.779, 3.968, 18.445], [8.456, 4.258, 23.699], [8.274, 6.152, 19.476], [5.597, 2.509, 21.692], [3.208, 7.759, 23.7], [9.749, 4.665, 19.55], [9.238, 7.321, 12.281], [0.346, 2.507, 21.688], [9.601, 2.507, 23.275], [3.205, 4.259, 23.703], [9.255, 3.476, 16.474], [5.647, 4.257, 23.648], [9.604, 9.507, 23.279], [1.744, 4.214, 20.138], [9.601, 6.007, 23.276], [0.4, 0.759, 23.648], [0.278, 2.75, 19.604], [1.764, 4.258, 22.175], [2.878, 9.509, 21.889], [0.746, 3.483, 16.091], [5.6, 6.008, 21.691], [5.332, 9.405, 14.979], [9.498, 9.87, 18.011], [6.726, 0.558, 20.076], [8.458, 0.76, 23.703], [4.352, 9.508, 23.278], [7.014, 0.758, 22.177], [9.132, 1.95, 18.941], [0.408, 9.329, 19.41], [9.096, 1.416, 17.003], [4.155, 9.685, 18.695], [2.875, 2.509, 21.89], [2.879, 6.007, 21.889], [4.642, 5.497, 19.73], [5.648, 0.76, 23.65], [1.764, 0.758, 22.174], [0.948, 5.975, 19.453], [7.233, 7.81, 20.126], [8.126, 9.509, 21.895], [1.766, 7.758, 22.174], [2.9, 6.019, 18.659], [8.457, 7.756, 23.702], [0.399, 7.76, 23.647], [7.014, 4.258, 22.174], [6.681, 9.488, 17.559], [8.365, 8.558, 16.855], [4.432, 3.517, 16.513], [10.001, 7.56, 15.988], [8.088, 0.903, 12.168], [9.906, 7.439, 19.392], [9.756, 0.486, 13.854], [7.781, 5.204, 15.819], [6.979, 7.585, 15.404], [4.942, 7.321, 19.212], [1.201, 0.601, 11.035], [0.529, 5.681, 17.397], [0.645, 6.54, 16.101], [0.498, 5.463, 14.988], [5.456, 7.876, 15.206], [4.66, 7.59, 16.516], [2.722, 0.777, 18.029], [2.819, 6.188, 13.938], [7.22, 5.504, 12.537], [4.857, 7.076, 14.081], [6.818, 2.571, 19.211], [2.029, 7.191, 16.028]]}, "structure_after_r2SCAN": {"cell_angstrom": [10.5, 10.5, 29.0], "elements": "Si O Si O O Si Si O Si O O O O Si O Si O O O O Si O Si O O Si Si Si O O O O Si O O Si O O O Si O O O Si O Si O O O O O O O Si Si O O O O O O O Si Si Si O Si O O Si O O O Hf O O O Hf Hf O Hf O O O O O O O O O O Hf O O O Hf O O O Hf O O O O O Hf O O O Hf O Hf O Hf Hf O Hf O O O O O Hf Hf O Hf Hf O O O Hf O Hf Hf O O Hf O O O Hf O Hf Hf O O O Ca Ca O O Ca O P O P O Ca Ca O O Ca O", "tags": "0000110001101111111110100001111010101101010011010100110011100000000011001221112122121221222111111121221122212212212212111222111122122112212221111111111111111111111", "positions_angstrom": [[4.75, 7.036, 8.644], [2.42, 5.132, 5.898], [0.911, 1.338, 6.163], [9.968, 1.146, 5.394], [2.833, 4.423, 15.44], [7.29, 5.615, 9.295], [4.015, 5.354, 6.275], [6.361, 6.863, 8.854], [9.177, 10.267, 5.827], [10.179, 7.992, 9.804], [6.683, 2.961, 11.894], [8.077, 5.046, 7.996], [1.961, 4.148, 12.484], [4.292, 0.767, 11.114], [6.234, 4.705, 10.149], [9.588, 8.504, 11.247], [3.12, 4.409, 10.167], [8.176, 9.22, 10.731], [4.575, 0.911, 9.516], [2.049, 8.804, 9.547], [1.736, 4.709, 9.384], [4.184, 5.686, 7.884], [3.024, 8.339, 10.846], [8.884, 2.545, 8.108], [4.571, 6.675, 5.487], [6.017, 2.934, 6.25], [1.333, 4.062, 6.491], [6.721, 1.579, 12.704], [2.402, 7.511, 12.002], [4.611, 4.468, 12.28], [3.36, 9.952, 11.291], [9.097, 10.41, 7.467], [0.452, 3.71, 11.891], [2.568, 8.235, 5.506], [0.317, 2.037, 15.359], [8.727, 3.839, 7.135], [0.289, 2.159, 12.174], [7.127, 1.012, 9.664], [7.56, 3.459, 6.046], [8.708, 5.81, 11.908], [10.188, 4.301, 6.498], [6.669, 1.778, 14.24], [1.618, 2.688, 5.657], [0.97, 7.788, 8.859], [1.485, 6.257, 9.003], [8.207, 0.315, 10.636], [4.386, 8.223, 7.583], [9.749, 4.67, 12.419], [6.209, 0.022, 7.502], [9.659, 0.763, 9.906], [0.701, 8.116, 7.325], [10.209, 9.089, 5.306], [0.557, 4.045, 10.278], [3.298, 3.759, 11.636], [6.171, 10.5, 5.872], [0.667, 1.459, 7.762], [8.523, 5.857, 10.303], [3.383, 2.098, 11.503], [4.214, 7.514, 10.078], [5.818, 1.536, 5.411], [7.659, 10.104, 5.297], [1.819, 3.884, 8.013], [4.148, 8.184, 5.961], [5.887, 1.155, 8.612], [1.2, 8.951, 6.02], [4.926, 4.071, 5.858], [9.696, 1.158, 8.353], [5.078, 9.391, 5.371], [10.447, 9.63, 11.999], [6.171, 4.46, 11.764], [1.77, 10.483, 6.032], [5.759, 2.565, 7.821], [6.976, 5.193, 19.803], [4.549, 2.956, 23.1], [0.549, 9.959, 21.512], [5.896, 4.714, 15.41], [1.415, 1.217, 19.732], [3.474, 8.37, 17.824], [7.215, 8.206, 21.997], [7.295, 2.213, 16.979], [4.552, 6.454, 23.099], [3.406, 1.206, 23.522], [4.583, 1.927, 16.423], [5.848, 8.204, 23.47], [8.501, 10.713, 15.543], [0.551, 6.458, 21.512], [5.8, 9.958, 21.513], [8.106, 7.028, 17.467], [0.596, 4.705, 23.466], [8.325, 2.956, 21.708], [8.328, 6.456, 21.706], [6.243, 0.838, 15.989], [1.874, 9.681, 17.732], [1.98, 8.262, 19.881], [1.417, 3.128, 17.647], [6.118, 9.783, 19.343], [5.562, 0.635, 12.048], [4.948, 4.42, 18.3], [8.656, 4.706, 23.52], [8.469, 6.592, 19.322], [5.797, 2.957, 21.513], [3.408, 8.207, 23.521], [9.937, 5.11, 19.38], [9.237, 7.286, 12.269], [0.546, 2.955, 21.509], [9.801, 2.955, 23.096], [3.405, 4.706, 23.524], [9.376, 3.927, 16.307], [5.847, 4.705, 23.469], [9.804, 9.955, 23.1], [1.933, 4.654, 19.954], [9.8, 6.455, 23.097], [0.599, 1.207, 23.469], [0.461, 3.194, 19.431], [1.964, 4.706, 21.996], [3.078, 9.957, 21.71], [0.851, 3.925, 15.913], [5.8, 6.455, 21.512], [5.461, 9.813, 14.848], [9.659, 10.312, 17.86], [6.924, 1.0, 19.892], [8.658, 1.208, 23.524], [4.551, 9.956, 23.098], [7.214, 1.206, 21.998], [9.306, 2.418, 18.757], [0.585, 9.77, 19.242], [9.228, 1.846, 16.844], [4.348, 10.151, 18.484], [3.075, 2.957, 21.711], [3.078, 6.455, 21.71], [4.818, 5.951, 19.592], [5.848, 1.208, 23.471], [1.964, 1.205, 21.994], [1.139, 6.413, 19.271], [7.416, 8.26, 19.939], [8.326, 9.956, 21.716], [1.966, 8.206, 21.995], [3.082, 6.45, 18.467], [8.657, 8.203, 23.523], [0.598, 8.207, 23.468], [7.214, 4.706, 21.995], [6.845, 9.885, 17.423], [8.531, 8.968, 16.742], [4.517, 3.952, 16.394], [10.17, 8.028, 15.806], [8.128, 0.906, 12.147], [10.088, 7.892, 19.204], [9.932, 0.638, 13.819], [7.844, 5.605, 15.699], [7.122, 7.988, 15.245], [5.082, 7.785, 19.092], [1.237, 0.541, 10.959], [0.675, 6.129, 17.216], [0.787, 6.979, 15.916], [0.617, 5.896, 14.815], [5.603, 8.283, 15.05], [4.814, 7.971, 16.36], [2.866, 1.215, 17.868], [3.029, 6.405, 13.96], [7.224, 5.456, 12.52], [5.001, 7.496, 13.914], [6.986, 3.022, 19.065], [2.176, 7.61, 15.835]]}, "run_times": ["melt and quench of 2 cells with the learned potential PET-MAD, 64 runs (163 atoms): 2,156 to 5,299 s each on 4 vCPUs (AMD EPYC, Intel Xeon).", "r²SCAN relaxation, 128 runs (163 atoms): 114 to 1,486 s each on 16 vCPUs (AMD EPYC, Intel Xeon).", "HSE06 single point, 4 runs (163 atoms): 415 to 686 s each on 16 vCPUs (AMD EPYC, Intel Xeon)."]}